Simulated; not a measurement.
{"formula": "Cs2CdBr3Cl", "space_group": "Immm", "property": "effective masses", "method": {"name": "r²SCAN+rVV10 without spin–orbit coupling or phonons, as the bare bands' conductivity masses, averaged over each edge's carriers at 300 K", "program": "The DFT code and BoltzTraP2 26.3.1", "known_error": "In our tests against HSE06 with spin–orbit coupling, r²SCAN's mean masses were 8% off for the electrons of 12 semiconductors and 13% off for the holes of nine, which were mostly too light."}, "notes": ["A carrier's mass is the harmonic mean over directions.", "The distance to the next band is the least at one k-point, among the states within 0.1 eV of the edge.", "Coordinates of k are in the reciprocal axes of the conventional cell.", "The remaining notes are on the crystal's structure and ground state.", "The gap of a halide in r²SCAN+rVV10 is typically 25 to 35% too narrow, by our tests."], "values": {"electron_mass_mₑ": 0.48, "electron_masses_by_direction_mₑ": {"along b": 0.38, "along a": 0.43, "along c": 0.75}, "electron_density_of_states_mass_mₑ": 0.48, "effective_density_of_conduction_states_at_300_K_per_cm3": 8.3e+18, "conduction_bottom_at": "Γ", "distance_to_the_next_conduction_band_eV": 2.29, "hole_mass_mₑ": 2.4, "hole_masses_by_direction_mₑ": {"along b": 0.88, "along c": 14, "along a": 44}, "hole_density_of_states_mass_mₑ": 6.5, "effective_density_of_valence_states_at_300_K_per_cm3": 4.1e+20, "valence_top_at": "zone-boundary point k = (0.5, 0.5, 0)", "distance_to_the_next_valence_band_eV": 0.05}, "structure": {"cell": {"a": 5.298, "b": 5.478, "c": 17.569}, "sites": [["Cs", "4i", 0, 0, 0.3604], ["Cd", "2a", 0, 0, 0], ["Br", "2d", 0.5, 0, 0.5], ["Br", "4i", 0, 0, 0.1564], ["Cl", "2b", 0, 0.5, 0.5]], "relaxed_in": "r²SCAN+rVV10", "starting_structure": "a calculated one from the Alexandria database"}, "ground_state": {"method": "r²SCAN+rVV10", "program": "dft", "energy_above_hull_meV_per_atom": 6, "magnetic_order": "none"}, "run_times": {"this_property": ["r²SCAN+rVV10 single point with band energies, 2 runs (7 atoms, 36 k-points): 13 s (bands at 35 k-points) and 14 s (bands at 48 k-points) on 4 vCPUs (Intel Xeon).", "r²SCAN+rVV10 single point with band energies, 4 runs (7 atoms, 36 k-points): from 7 s (bands at 258 k-points) to 14 s (bands at 280 k-points) on 16 vCPUs (Intel Xeon), summing to 35 s.", "BoltzTraP2, band interpolation and Boltzmann transport (7 atoms, 6 bands, 581 irreducible k-points): 19 s on 4 vCPUs (Intel Xeon).", "Together these used 12 vCPU-minutes."]}}